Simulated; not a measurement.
{"formula": "La2SeS2", "space_group": "Cmc2_1", "property": "effective masses", "method": {"name": "r²SCAN+rVV10 without spin–orbit coupling or phonons, as the bare bands' conductivity masses, averaged over each edge's carriers at 300 K", "program": "The DFT code and BoltzTraP2 26.3.1", "known_error": "In our tests against HSE06 with spin–orbit coupling, r²SCAN's mean masses were 8% off for the electrons of 12 semiconductors and 13% off for the holes of nine, which were mostly too light."}, "notes": ["A carrier's mass is the harmonic mean over directions.", "The distance to the next band is the least at one k-point, among the states within 0.1 eV of the edge.", "Coordinates of k are in the reciprocal axes of the conventional cell."], "caution": "The crystal's structure or ground state is in some doubt; see the notes after the results.", "values": {"electron_mass_mₑ": 0.46, "electron_masses_by_direction_mₑ": {"along b": 0.42, "along a": 0.45, "along c": 0.5}, "electron_density_of_states_mass_mₑ": 0.44, "effective_density_of_conduction_states_at_300_K_per_cm3": 7.4e+18, "conduction_bottom_at": "zone-boundary point k = (0, 1, 0)", "distance_to_the_next_conduction_band_eV": 0.99, "hole_mass_mₑ": 0.87, "hole_masses_by_direction_mₑ": {"along b": 0.37, "along c": 2.6, "along a": 2.6}, "hole_density_of_states_mass_mₑ": 1.5, "effective_density_of_valence_states_at_300_K_per_cm3": 4.4e+19, "valence_top_at": "Γ", "distance_to_the_next_valence_band_eV": 0.5}, "structure": {"cell": {"a": 4.078, "b": 16.61, "c": 7.632}, "sites": [["La", "4a", 0, 0.0428, 0], ["La", "4a", 0, 0.2925, 0.1053], ["Se", "4a", 0, 0.1339, 0.3633], ["S", "4a", 0, 0.3231, 0.4889], ["S", "4a", 0, 0.4637, 0.2082]], "relaxed_in": "r²SCAN+rVV10", "starting_structure": "a calculated one from the Alexandria database"}, "ground_state": {"method": "r²SCAN+rVV10", "program": "dft", "energy_above_hull_meV_per_atom": 84, "magnetic_order": "none"}, "notes_on_the_results": {"notes": ["The remaining notes are on the crystal's structure and ground state.", "The crystal lies 84 meV per atom above another structure of this formula, one from our own calculations in space group Pnma.", "At its size, the gap in r²SCAN+rVV10 is typically 20 to 40% too narrow, by our tests, and can be under half the real one."]}, "run_times": {"this_property": ["r²SCAN+rVV10 single point with band energies, 6 runs (10 atoms, 80 k-points): from 9 s (bands at 51 k-points) to 23 s (bands at 96 k-points) on 16 vCPUs, summing to 1.9 min.", "BoltzTraP2, band interpolation and Boltzmann transport (10 atoms, 4 bands, 520 irreducible k-points): 18 s on 4 vCPUs (Intel Xeon).", "Together these used 31 vCPU-minutes."]}}